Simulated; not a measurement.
{"step": "C6H6* + O* → cyclo[CCHCHCHCHCH]* + OH*", "abbreviations": {"C6H6": "benzene, C6H6"}, "face": "Ru(0001)", "about": "Part of a network of reactions for the thermal atomic layer deposition of Ru on itself. The slab was cut from the crystal at rev-vdW-DF2's lattice (a = 2.711, c = 4.276 Å), and is 6.4 Å thick, with its lowest 50% of atoms held. In rev-vdW-DF2's tests of this slab with Cl, CO and an adatom, a finer k-mesh than the energies' moved an energy of adsorption by up to 0.01 eV (0.5%), a wider cell (where the site was the same) by 0.01 eV (0.6%), and more held layers by 0.07 eV (3.3%), where the percentages are of those energies' mean size.", "method": "Plane-wave PAW DFT in our DFT code. rev-vdW-DF2 made the structures and vibrations, from starts that learned potentials proposed, and r²SCAN+rVV10, optB88-vdW and RPBE are single points on those structures. optB88-vdW is close kin to rev-vdW-DF2, so their agreement shows little, and RPBE has no dispersion, so it binds large fragments too weakly. A star marks what is adsorbed. Each fragment is alone in its cell on a clean face, where a film that grows is crowded and rough. Energies are electronic, with no zero-point energy unless they say so. The slab is Ru64, with its lowest 32 atoms held, in a cell of 1.02 nm² by 22.5 Å, with a dipole correction. Its k-mesh is 2×2 shifted for structures and 3×3 shifted for energies, which are extrapolated from a Gaussian smearing of 0.2 eV. Each energy had a search for lower electronic states. rev-vdW-DF2's also tested for a magnet, and the other methods have spin only where it found one. Wavenumbers are with the slab held still, so by the reduced mass the stretch of a bond to one of its atoms is too low, by up to about half where that atom is much the lighter. Reactants and products are each at their lowest found, and apart, from runs that aren't among those timed here. Atoms count as bonded within 1.22 times the sum of their covalent radii plus 0.1 Å, and hollows of different stacking aren't told apart.", "search": "The learned potential PET-MAD began 18 scans and 40 guesses with the bonds half made, and refined the lowest, which it also tried at 24 other places. Another learned potential climbed from 32 copies of the lowest tops. DFT tried 3 of the lowest paths, and a lower one may exist. Moves between sites and conformers are taken to be faster than the step. One calculator jumped between all these structures, which is the likely cause of any warning on its trajectory's energy.", "known_errors": ["Against 15 barriers of small molecules on Ru, Rh, Ir and NiAl, derived from measurements (three are those of functionals that match molecular beams, one of them RPBE), the mean absolute error was 0.41 eV (46% of the mean size) in rev-vdW-DF2, 0.50 (55%) in r²SCAN+rVV10, 0.35 (39%) in optB88-vdW and 0.16 (18%) in RPBE. On average rev-vdW-DF2 put the 7 from the gas 0.56 eV (77%) too low, the 5 splittings on the surface 0.29 eV (31%) too low and the 3 recombinations 0.28 eV (22%) too high. In rev-vdW-DF2, 29 differences between them of over 0.2 eV (0.87 on average) were 58% off, and 86% had the right sign. So rev-vdW-DF2 missed our pass mark (0.2 eV and 25%, with differences under 50% off and 85% right in sign). RPBE met it. Trends between faces are barely tested. No measured case had a halogen, a precursor or a large ligand, or was on Mo or a silicide.", "A random 162 steps were searched again on PET-MAD alone, about three times as hard and from another seed. In rev-vdW-DF2 its top was over 0.1 eV lower (about 14% of a typical barrier) in 24, and that much higher in 11. Only 10 of the lower ones were converged saddles that lead to the products, and those were at most 0.5 eV lower.", "As a test of the program alone, VASP made r²SCAN+rVV10 single points on the same structures for 1099 steps of smaller fragments without spin. Its barriers differed from our DFT code's by a mean 0.004 eV (0.6% of their mean size), and by at most 0.03."], "outcome": "The top is a saddle that was converged on DFT's forces, with a negative curvature along its mode. DFT relaxations from its two sides gave the structures before and after it. Those could stop at 0.05 eV/Å, so either may be a shelf and no true minimum.", "top_above_the_reactants_eV": {"rev-vdW-DF2": 1.84, "r²SCAN+rVV10": 1.99, "optB88-vdW": 1.88, "RPBE": 1.84, "range": "0.15 eV, 8% of their mean size (0.15 eV without RPBE)"}, "reaction_energy_eV": {"rev-vdW-DF2": 1.02, "r²SCAN+rVV10": 1.07, "optB88-vdW": 1.05, "RPBE": 1.01, "range": "0.06 eV, 6% of their mean size (0.05 eV without RPBE)", "signs": "agree"}, "rates": {"about": "By transition-state theory, at kT/h over the highest in free energy of the top and the two sides, with no tunnelling, diffusion or count of equivalent paths. Where two fragments meet, a constant is per site, and is to be multiplied by both coverages. The adsorbate's atoms vibrate harmonically on a rigid slab, with imaginary modes and those under 50 cm⁻¹ raised to that, which understates the entropy of what is loosely bound.", "°C": [200, 300, 400], "forward": {"rev-vdW-DF2_zero_point_change_to_the_top_eV": -0.15, "rev-vdW-DF2_prefactor_over_the_top_at_300_°C_per_s": "4.4e+12", "log10_rate_constant_per_s": {"rev-vdW-DF2": [-5.4, -2.2, 0.1], "r²SCAN+rVV10": [-7.0, -3.5, -1.1], "optB88-vdW": [-5.8, -2.5, -0.2], "RPBE": [-5.4, -2.2, 0.1], "range": [1.6, 1.3, 1.2], "range_without_RPBE": [1.6, 1.3, 1.2]}}, "backward": {"rev-vdW-DF2_zero_point_change_to_the_top_eV": -0.11, "rev-vdW-DF2_prefactor_over_the_top_at_300_°C_per_s": "4.1e+12", "log10_rate_constant_per_s": {"rev-vdW-DF2": [5.0, 6.4, 7.3], "r²SCAN+rVV10": [4.0, 5.5, 6.6], "optB88-vdW": [5.0, 6.3, 7.2], "RPBE": [5.0, 6.3, 7.3], "range": [1.0, 0.9, 0.7], "range_without_RPBE": [1.0, 0.9, 0.7]}}}, "in_rev-vdW-DF2": {"apart": {"C6H6*": "C to 1 Ru (×3)", "O*": "O to 3 Ru", "cyclo[CCHCHCHCHCH]*": "C to 3 Ru; C to 1 Ru (×5)", "OH*": "O to 3 Ru"}, "along_the_path": {"before": {"eV_against_the_top_on_the_structures_mesh": -1.43, "parting_C11–H12_Å": 1.09, "forming_H12–O13_Å": 2.5, "bonded": "C to 1 Ru (×5); O to 3 Ru"}, "top": {"eV_against_the_top_on_the_structures_mesh": 0.0, "parting_C11–H12_Å": 1.52, "forming_H12–O13_Å": 1.19, "bonded": "C to 1 Ru (×4); C to 2 Ru; O to 3 Ru"}, "after": {"eV_against_the_top_on_the_structures_mesh": -0.67, "parting_C11–H12_Å": 2.69, "forming_H12–O13_Å": 0.98, "bonded": "C to 1 Ru (×5); C to 3 Ru; O to 2 Ru"}}, "at_the_top": {"bonds_to_the_slab_Å": {"C1–Ru(s)": [2.16], "C3–Ru(s)": [2.36], "C5–Ru(s)": [2.21], "C9–Ru(s)": [2.13], "C11–Ru(s)": [2.31, 2.46], "O13–Ru(s)": [2.08, 2.15, 2.32]}, "own_bonds_Å": {"C1–C3": 1.43, "C3–C5": 1.46, "C5–C7": 1.44, "C7–C9": 1.44, "C1–C11": 1.46, "C9–C11": 1.46, "H12–O13": 1.19}, "bader_charge_e": -1.13, "bader_charges_e": {"C1": -0.1, "C3": -0.11, "C5": -0.1, "C7": -0.1, "C9": -0.12, "C11": -0.33, "O13": -0.97}, "work_function_eV": {"clean": 5.3, "with_it": 4.54}, "d_band_centre_of_the_bonded_atoms_when_clean_eV": -1.46, "largest_move_of_a_slab_atom_Å": 0.08, "wavenumbers_cm-1": "1379i 84 120 136 248 253 283 299 374 450 460 507 557 568 631 742 763 784 847 851 887 926 952 958 1091 1103 1153 1227 1289 1300 1329 1350 1379 1402 3009 3024 3038 3039 3062", "structure_Å": "C1 0.00 0.00 2.16; H2 -0.17 1.02 2.52; C3 1.32 -0.56 2.20; H4 2.15 0.07 2.55; C5 1.53 -2.00 2.21; H6 2.44 -2.38 2.67; C7 0.37 -2.84 2.20; H8 0.48 -3.89 2.51; C9 -0.96 -2.29 2.13; H10 -1.80 -2.89 2.50; C11 -1.14 -0.86 1.90; H12 -2.66 -0.72 1.97; O13 -3.75 -0.97 1.57; Ru(s) 0.50 0.00 0.06; Ru(s) 1.81 -2.38 0.05; Ru(s) -0.91 -2.42 0.01; Ru(s) -2.26 -0.03 0.06; Ru(s) -3.66 -2.37 0.04; Ru(s) -4.95 -0.06 0.04"}}, "run_times": ["a search for a fragment's poses with the learned potential PET-MAD (76 atoms): 263 s on 16 vCPUs (AMD EPYC).", "a search for a step's saddles with the learned potential PET-MAD (77 atoms): 741 s on 16 vCPUs (AMD EPYC).", "rev-vdW-DF2 search for a saddle and its ends in our DFT code, with the learned potential PET-MAD choosing the steps (77 atoms): 740 s on 16 vCPUs (AMD EPYC).", "rev-vdW-DF2 relaxation of a slab in our DFT code (64 atoms): 29 s on 16 vCPUs (AMD EPYC).", "rev-vdW-DF2 single point on a slab in our DFT code, with a search for lower electronic states, 3 runs (64 to 77 atoms): 16 to 310 s each on 16 vCPUs (AMD EPYC).", "r²SCAN+rVV10 single point on a slab in our DFT code, with a search for lower electronic states, 2 runs (64 to 77 atoms): 113 to 130 s each on 16 vCPUs (AMD EPYC).", "optB88-vdW single point on a slab in our DFT code, with a search for lower electronic states, 2 runs (64 to 77 atoms): 32 to 40 s each on 16 vCPUs (AMD EPYC).", "RPBE single point on a slab in our DFT code, with a search for lower electronic states, 2 runs (64 to 77 atoms): 24 to 31 s each on 16 vCPUs (AMD EPYC).", "searches for saddles and their ends with a learned potential, and not DFT (77 atoms): 16 s on one shared H100.", "rev-vdW-DF2 force constants of an adsorbate by finite differences in our DFT code, 3 runs (77 atoms): 256 to 320 s each on 16 vCPUs (AMD EPYC)."]}